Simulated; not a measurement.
{"material": "amorphous Ti₀.₆Er₀.₄O₁.₈ on GaN", "family": "amorphous insulators on GaN and silicon carbide", "design": {"channel": "GaN", "host": "Ti", "guest": "Er", "share": 0.4, "nitrogen": 0}, "what": "one cell of amorphous Ti₀.₆Er₀.₄O₁.₈", "formula": "Er14Ti21O63", "method": "Quenched from the melt with the learned potential PET-MAD, which also gave the vibrations, and relaxed with its cell in r²SCAN (our DFT code). The gap with vibrations is from one snapshot, so its difference from the gap at rest is noisy. A gap is at Γ. It passes over one filled level for every 20 anions, and up to as many empty ones that are spread over fewer than ten atoms. The optical permittivity is from r²SCAN in VASP.", "check_against_measurements": {"summary": "Barriers for holes were compared with 18 photoemission values from three groups, mostly of simple oxides on GaN. A change of insulator within one group's values was 0.63 eV off, against 1.03 eV for predicting no change, but among the metal oxides alone it was hardly better than predicting no change. Barriers for electrons failed the same check (1.6 eV off, no better than no change), and oxynitrides, the interface's own dipole and the other properties are unchecked.", "properties": {"barrier for holes": {"bar": "missed, with an error in a change of 0.63 eV, where 0.5 was allowed and predicting no change gives 1.03", "least_change_taken_as_resolved": "0.65 eV"}}, "failed": {"barrier for electrons": "an error in a change of 1.63 eV, against a bar of 0.50 and 1.60 for predicting no change"}}, "caveats": ["The learned potential treated Er as Y. DFT has Er with its 4f shell in the core, so the edges leave out any 4f levels.", "The hybrid's gaps of these glasses can miss those of real films by about 2 eV either way. Silica's is 9.9 eV against a measured 8.9 (Afanas'ev and Stesmans, 2000), and MgO's barriers on GaN are 2.3 eV for holes and 0.1 for electrons, against a measured 1.2 and 2.8 (Supardan and colleagues, 2019)."], "caution": "Some of these results are doubtful; see the notes after them.", "quench_ps": 14.7, "partly_crystallised": false, "density_g_cm3": 5.569, "optical_permittivity_zz": 4.203, "gap_ev": {"r2scan": 3.456, "hse06": 4.653, "dielectric_dependent_pbe0": 5.305, "dielectric_dependent_pbe0_with_vibrations": 5.036}, "cations": {"Er": {"anions_around": 6.857, "median_bond_angstrom": 2.268}, "Ti": {"anions_around": 5.333, "median_bond_angstrom": 1.911}}, "largest_force_left_ev_angstrom": 0.033, "structure_from_learned_potential": {"lattice_angstrom": [[10.978, 0.0, 0.0], [0.0, 10.978, 0.0], [0.0, 0.0, 10.978]], "sites_fractional": [["Er", 0.6547, 0.1974, 0.0273], ["O", 0.4806, 0.8614, 0.2035], ["O", 0.5155, 0.3116, 0.128], ["O", 0.2814, 0.8454, 0.5656], ["Er", 0.7021, 0.9164, 0.2721], ["Ti", 0.6262, 0.4003, 0.5248], ["Ti", 0.9952, 0.448, 0.7959], ["Ti", 0.6599, 0.7568, 0.7523], ["O", 0.0498, 0.9133, 0.4964], ["O", 0.3147, 0.095, 0.0627], ["O", 0.4053, 0.6969, 0.3626], ["Ti", 0.1002, 0.4616, 0.4938], ["O", 0.0694, 0.6337, 0.4195], ["O", 0.8015, 0.6147, 0.7692], ["O", 0.8462, 0.4653, 0.2123], ["Ti", 0.5003, 0.23, 0.2799], ["Ti", 0.6376, 0.1086, 0.4871], ["O", 0.0286, 0.8871, 0.9886], ["Er", 0.1913, 0.2258, 0.1677], ["Ti", 0.496, 0.6797, 0.2139], ["O", 0.3112, 0.6671, 0.8188], ["O", 0.7829, 0.8636, 0.7788], ["O", 0.455, 0.5169, 0.2332], ["O", 0.3109, 0.0072, 0.7543], ["Ti", 0.7824, 0.6102, 0.1754], ["Er", 0.3287, 0.2542, 0.5197], ["O", 0.8202, 0.1826, 0.1472], ["O", 0.5775, 0.4454, 0.6838], ["Ti", 0.503, 0.3529, 0.7976], ["Er", 0.0512, 0.5243, 0.2329], ["Er", 0.1854, 0.0023, 0.9247], ["O", 0.2681, 0.5533, 0.5492], ["O", 0.8176, 0.1017, 0.9257], ["O", 0.0021, 0.5223, 0.6254], ["Er", 0.789, 0.1848, 0.7423], ["Er", 0.9435, 0.7684, 0.852], ["O", 0.4598, 0.4162, 0.4688], ["Ti", 0.9094, 0.0684, 0.0584], ["O", 0.1285, 0.3899, 0.8517], ["O", 0.8353, 0.832, 0.3973], ["Er", 0.8239, 0.9209, 0.5724], ["O", 0.4131, 0.2487, 0.7045], ["O", 0.9222, 0.6953, 0.2388], ["O", 0.3979, 0.4274, 0.924], ["O", 0.1804, 0.0988, 0.5346], ["Ti", 0.5012, 0.4648, 0.057], ["Ti", 0.0524, 0.192, 0.6472], ["O", 0.1067, 0.1093, 0.7704], ["O", 0.6637, 0.0428, 0.6445], ["O", 0.6456, 0.5562, 0.0857], ["O", 0.9375, 0.7419, 0.5934], ["O", 0.6042, 0.2141, 0.8295], ["Ti", 0.3549, 0.5338, 0.4045], ["O", 0.5151, 0.8406, 0.7736], ["Ti", 0.8301, 0.6144, 0.6025], ["Er", 0.4097, 0.8983, 0.4089], ["O", 0.3594, 0.8736, 0.9772], ["O", 0.064, 0.6135, 0.8337], ["O", 0.624, 0.4038, 0.9385], ["O", 0.1537, 0.4098, 0.1094], ["O", 0.8372, 0.6588, 0.0149], ["O", 0.422, 0.6438, 0.0488], ["O", 0.0741, 0.8741, 0.2731], ["O", 0.7542, 0.5015, 0.4977], ["O", 0.4739, 0.1302, 0.4524], ["Ti", 0.4382, 0.9869, 0.0846], ["O", 0.0657, 0.1213, 0.044], ["Er", 0.5015, 0.0471, 0.7732], ["Er", 0.1692, 0.681, 0.6636], ["O", 0.696, 0.7262, 0.5934], ["Er", 0.8498, 0.2656, 0.3236], ["O", 0.5941, 0.6522, 0.8723], ["Ti", 0.0124, 0.8022, 0.1366], ["O", 0.0483, 0.152, 0.3058], ["O", 0.6938, 0.2596, 0.5773], ["O", 0.2189, 0.4614, 0.3487], ["Ti", 0.195, 0.9598, 0.6471], ["O", 0.6395, 0.2886, 0.3619], ["O", 0.107, 0.8597, 0.7513], ["Ti", 0.4312, 0.738, 0.897], ["O", 0.1129, 0.6745, 0.0976], ["O", 0.6008, 0.9364, 0.4441], ["O", 0.2693, 0.0079, 0.3175], ["O", 0.3407, 0.2526, 0.3045], ["O", 0.1512, 0.3261, 0.5786], ["O", 0.8621, 0.4328, 0.9071], ["O", 0.5506, 0.0274, 0.9721], ["Er", 0.2129, 0.5349, 0.9621], ["O", 0.5545, 0.0894, 0.2022], ["O", 0.6595, 0.7074, 0.2568], ["Ti", 0.121, 0.0225, 0.3765], ["O", 0.7753, 0.0825, 0.3957], ["O", 0.9197, 0.095, 0.6128], ["Ti", 0.7371, 0.5392, 0.9251], ["O", 0.9947, 0.3913, 0.3912], ["O", 0.9413, 0.306, 0.7105], ["Ti", 0.991, 0.7804, 0.4041], ["O", 0.8597, 0.9264, 0.1405]]}, "structure_after_r2scan": {"lattice_angstrom": [[10.733, -0.109, 0.123], [-0.109, 10.962, 0.1], [0.123, 0.1, 11.039]], "sites_fractional": [["Er", 0.6534, 0.2016, 0.0258], ["O", 0.483, 0.8601, 0.2027], ["O", 0.5051, 0.3083, 0.1236], ["O", 0.2761, 0.843, 0.5624], ["Er", 0.7021, 0.9159, 0.274], ["Ti", 0.6296, 0.3947, 0.5187], ["Ti", 0.9955, 0.4459, 0.7995], ["Ti", 0.6642, 0.7594, 0.7563], ["O", 0.0401, 0.9186, 0.4898], ["O", 0.3167, 0.0996, 0.0596], ["O", 0.4015, 0.6944, 0.357], ["Ti", 0.0968, 0.4624, 0.494], ["O", 0.0655, 0.6306, 0.4134], ["O", 0.8028, 0.617, 0.7737], ["O", 0.8509, 0.4651, 0.21], ["Ti", 0.5026, 0.2315, 0.2825], ["Ti", 0.6359, 0.0914, 0.4914], ["O", 0.0385, 0.8848, 0.9872], ["Er", 0.1973, 0.2289, 0.1654], ["Ti", 0.4959, 0.6767, 0.2082], ["O", 0.3098, 0.6712, 0.8186], ["O", 0.7955, 0.8633, 0.7776], ["O", 0.4526, 0.5143, 0.2356], ["O", 0.3133, 0.9995, 0.7541], ["Ti", 0.7836, 0.6092, 0.1742], ["Er", 0.33, 0.2523, 0.5209], ["O", 0.8176, 0.1894, 0.1449], ["O", 0.5829, 0.4392, 0.6816], ["Ti", 0.4991, 0.3507, 0.7955], ["Er", 0.0521, 0.5238, 0.2361], ["Er", 0.1892, 0.0089, 0.9264], ["O", 0.2639, 0.5573, 0.5463], ["O", 0.8164, 0.1097, 0.9242], ["O", 0.0015, 0.5224, 0.6295], ["Er", 0.7847, 0.1806, 0.7381], ["Er", 0.9474, 0.7668, 0.8601], ["O", 0.4581, 0.4144, 0.4736], ["Ti", 0.9072, 0.0768, 0.0579], ["O", 0.1301, 0.39, 0.8562], ["O", 0.8289, 0.8329, 0.4], ["Er", 0.8385, 0.917, 0.5765], ["O", 0.4102, 0.2441, 0.7051], ["O", 0.9213, 0.6964, 0.2411], ["O", 0.3924, 0.4284, 0.9218], ["O", 0.183, 0.0982, 0.5337], ["Ti", 0.4937, 0.4617, 0.0557], ["Ti", 0.0544, 0.1927, 0.6505], ["O", 0.1104, 0.1068, 0.7711], ["O", 0.6638, 0.0328, 0.6489], ["O", 0.6423, 0.5536, 0.0887], ["O", 0.9415, 0.7382, 0.5844], ["O", 0.6036, 0.215, 0.8294], ["Ti", 0.3554, 0.5311, 0.4035], ["O", 0.5195, 0.8454, 0.7825], ["Ti", 0.8297, 0.6122, 0.6056], ["Er", 0.4009, 0.8861, 0.4021], ["O", 0.3567, 0.8773, 0.9804], ["O", 0.0645, 0.6122, 0.8349], ["O", 0.6205, 0.4043, 0.9384], ["O", 0.1579, 0.412, 0.1133], ["O", 0.8388, 0.6628, 0.0158], ["O", 0.4151, 0.6407, 0.0498], ["O", 0.0791, 0.8745, 0.271], ["O", 0.7576, 0.5046, 0.4982], ["O", 0.4799, 0.1401, 0.4518], ["Ti", 0.4384, 0.9888, 0.0883], ["O", 0.0695, 0.1256, 0.043], ["Er", 0.5027, 0.0456, 0.7811], ["Er", 0.1696, 0.6799, 0.6656], ["O", 0.6965, 0.7268, 0.5992], ["Er", 0.8461, 0.268, 0.3199], ["O", 0.5922, 0.6538, 0.8768], ["Ti", 0.0177, 0.803, 0.1363], ["O", 0.0529, 0.1547, 0.3005], ["O", 0.6985, 0.253, 0.5662], ["O", 0.2162, 0.4602, 0.3496], ["Ti", 0.195, 0.9594, 0.6479], ["O", 0.6432, 0.3104, 0.3485], ["O", 0.0986, 0.8558, 0.7446], ["Ti", 0.4288, 0.7415, 0.9008], ["O", 0.114, 0.6713, 0.0983], ["O", 0.5886, 0.9317, 0.4421], ["O", 0.2755, 0.0081, 0.3155], ["O", 0.3389, 0.2538, 0.3093], ["O", 0.1529, 0.3271, 0.5789], ["O", 0.8624, 0.4352, 0.9138], ["O", 0.5546, 0.0294, 0.9742], ["Er", 0.2102, 0.5359, 0.9629], ["O", 0.5564, 0.0922, 0.2016], ["O", 0.6606, 0.7094, 0.2527], ["Ti", 0.1226, 0.0259, 0.3743], ["O", 0.7724, 0.0815, 0.391], ["O", 0.9203, 0.0951, 0.6145], ["Ti", 0.7352, 0.5404, 0.9276], ["O", 0.989, 0.3891, 0.3947], ["O", 0.9398, 0.3028, 0.7167], ["Ti", 0.9867, 0.7778, 0.4003], ["O", 0.8603, 0.931, 0.1396]]}, "notes_on_the_results": {"known_limit": "Against 12 measured cases on GaN and SiC, ten of this method's conduction edges were within about 0.8 eV, as often high as low. MgO's was about 3 eV too low, and that of an oxide of Al and Ti 1.5 eV too high. So a change in the barrier for electrons between insulators was no better than predicting none. Where our DFT code holds a lanthanide's 4f shell in the core, it uses pslibrary's PAW files with an added f projector. That projector was set by agreement with VASP, so a repeat in VASP isn't wholly independent. "}, "run_times": ["r²SCAN and HSE06 on the channel's crystal in our DFT code (4 atoms): 11 s on 16 vCPUs (Intel Xeon).", "melt, quench and vibrations of the glass with PET-MAD, 6 runs (98 atoms): 1,805 to 2,262 s each on 4 vCPUs (AMD EPYC).", "r²SCAN relaxation of the glass in our DFT code, 6 runs (98 atoms): 134 to 390 s each on 16 vCPUs (AMD EPYC).", "levels of the glass in our DFT code, once with HSE06 and twice with dielectric-dependent PBE0, 6 runs (98 atoms): 237 to 1,114 s each on 16 vCPUs (AMD EPYC, Intel Xeon).", "melt and quench of the insulator on the channel with PET-MAD, 10 runs (289 atoms): 1,018 to 2,048 s each on 16 vCPUs (AMD EPYC).", "r²SCAN relaxation of the stack in our DFT code, 10 runs (379 atoms): 440 to 1,015 s each on 16 vCPUs (AMD EPYC, Intel Xeon)."]}